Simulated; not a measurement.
{"formula": "VFe2Ni6", "space_group": "C2/m", "property": "Bader charges", "method": {"name": "r²SCAN, with Bader's analysis of the density", "program": "our DFT code", "known_error": "In our tests on over 100 crystals, our DFT code's and VASP's mean charges of an element differed by 0.01 e in the median, and by about 0.3 e at most, in perchlorates, where our DFT code's match a calculation with all the electrons."}, "notes": ["Sites are numbered by element in the order of the structure's list, and are given only where an element's atoms differ by 0.05 e or more.", "A Bader charge is not an oxidation state: in a salt it's usually smaller, and in an alloy it also counts how the atoms share the space.", "Our own script averages the atoms' charges, and gives any maximum of the density on a bond between two like atoms of a non-metal or metalloid to those atoms.", "Electrons between the atoms, as in an electride, count as an atom's unless the density has a maximum there.", "The remaining notes are on the crystal's structure and ground state.", "r²SCAN puts the magnetic metals Cr, Fe and Co too low in energy beside many of their compounds, so one that has been made can seem unstable, most of all where that element is among its competing phases.", "r²SCAN can give a metal moments that are too large, or that the real one lacks, and can choose the wrong order."], "values": {"mean_charges_e": {"V": 1.04, "Fe": 0.28, "Ni": -0.27}, "charges_of_unlike_sites_e": {"Ni1": -0.23, "Ni2": -0.45, "Ni3": -0.12}, "mean_basin_volumes_Å3": {"V": 9.5, "Fe": 10.7, "Ni": 11.4}}, "structure": {"cell": {"a": 7.969, "b": 3.524, "c": 7.507, "beta": 109.04}, "sites": [["V", "2a", 0, 0, 0], ["Fe", "4i", 0.3276, 0, 0.7704], ["Ni", "4i", 0.0009, 0, 0.6666], ["Ni", "4i", 0.3347, 0, 0.1118], ["Ni", "4i", 0.3356, 0, 0.4475]], "relaxed_in": "r²SCAN", "starting_structure": "a calculated one from the Alexandria database"}, "ground_state": {"method": "r²SCAN", "program": "our DFT code", "energy_above_hull_meV_per_atom": 71, "magnetic_order": "ferrimagnetic"}, "run_times": {"this_property": ["Our DFT code, r²SCAN single point with Bader charges (9 atoms, 980 k-points, spin-polarised): 75 s on 16 vCPUs (AMD EPYC)."]}}